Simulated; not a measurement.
{"formula": "GdZnTl", "space_group": "P6_3/mmc", "property": "Bader charges", "method": {"name": "r²SCAN, with Bader's analysis of the density", "program": "our DFT code", "known_error": "In our tests on over 100 crystals, our DFT code's and VASP's mean charges of an element differed by 0.01 e in the median, and by about 0.3 e at most, in perchlorates, where our DFT code's match a calculation with all the electrons."}, "notes": ["A Bader charge is not an oxidation state: in a salt it's usually smaller, and in an alloy it also counts how the atoms share the space.", "Our own script averages the atoms' charges, and gives any maximum of the density on a bond between two like atoms of a non-metal or metalloid to those atoms.", "Electrons between the atoms, as in an electride, count as an atom's unless the density has a maximum there.", "The values leave out spin–orbit coupling.", "The remaining notes are on the crystal's structure and ground state.", "A real form can lie above another if it is made at high pressure or temperature. DFT can also misrank two forms, as r²SCAN puts rutile above anatase, and hcp Co above bcc.", "r²SCAN can choose the wrong magnetic order in a metal."], "caution": "The crystal's structure or ground state is in some doubt; see the notes after the results.", "values": {"mean_charges_e": {"Gd": 1.42, "Zn": -0.31, "Tl": -1.11}, "mean_basin_volumes_Å3": {"Gd": 19.7, "Zn": 19.6, "Tl": 30.3}}, "structure": {"cell": {"a": 4.704, "c": 7.272}, "sites": [["Gd", "2a", 0, 0, 0], ["Zn", "2c", "1/3", "2/3", 0.25], ["Tl", "2d", "1/3", "2/3", 0.75]], "relaxed_in": "r²SCAN", "starting_structure": "a calculated one from the Materials Project"}, "ground_state": {"method": "r²SCAN", "program": "our DFT code", "energy_above_hull_meV_per_atom": 40, "magnetic_order": "ferromagnetic", "kind_of_order_is_decided_in_this_method": false}, "notes_on_the_results": {"notes": ["The remaining notes are on the crystal's structure and ground state.", "The crystal lies 40 meV per atom above another structure of this formula, one from OQMD in space group P6_3mc.", "The magnetic order is undecided, since the lowest states are too close to rank with confidence."]}, "run_times": {"this_property": ["Our DFT code, r²SCAN single point with Bader charges (6 atoms, 756 k-points, spin-polarised): 48 s on 4 vCPUs (AMD EPYC)."]}}